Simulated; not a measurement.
{"formula": "YAuGa6", "space_group": "P4/mmm", "property": "electric field gradients and quadrupole couplings", "method": {"name": "r²SCAN", "program": "dft", "known_error": "These runs use's own PAW data, which differ from the ground state's."}, "notes": ["The gradients are for atoms at rest. Vzz is the tensor's principal value of largest size. A coupling is the size of eQVzz/h, for the isotope's tabulated quadrupole moment Q (Stone, IAEA, INDC(NDS)-0833, 2021). A site's number counts its element's sites in the structure's order.", "Spin–orbit coupling is left out, which can move the gradients at and beside Au. In our tests it moved some heavy elements' by next to nothing, and Bi's in Bi₂Se₃ by over half."], "caution": "Some of these results are doubtful; see the notes after them.", "values": {"sites": {"Y": {"Vzz_1e21_V_per_m2": 0.94, "asymmetry": 0.0}, "Au": {"Vzz_1e21_V_per_m2": 10.2, "asymmetry": 0.0, "Vzz_axis": "along c", "isotope": "197Au", "quadrupole_coupling_size_MHz": 135, "highest_NQR_line_MHz": 67.3}, "Ga1": {"Vzz_1e21_V_per_m2": -4.72, "asymmetry": 0.0, "isotope": "69Ga", "quadrupole_coupling_size_MHz": 19.5, "highest_NQR_line_MHz": 9.77}, "Ga2": {"Vzz_1e21_V_per_m2": 3.36, "asymmetry": 0.86, "isotope": "69Ga", "quadrupole_coupling_size_MHz": 13.9, "highest_NQR_line_MHz": 7.75}}}, "structure": {"cell": {"a": 4.463, "c": 7.675}, "sites": [["Y", "1a", 0, 0, 0], ["Au", "1b", 0, 0, 0.5], ["Ga", "2h", 0.5, 0.5, 0.1551], ["Ga", "4i", 0, 0.5, 0.3195]], "relaxed_in": "r²SCAN", "starting_structure": "a calculated one from the Alexandria database"}, "ground_state": {"method": "r²SCAN", "program": "dft", "energy_above_hull_meV_per_atom": 48, "magnetic_order": "none"}, "notes_on_the_results": {"notes": ["By Löwdin's projections in the DFT code, Au's d orbitals hold 9.50 electrons, and dxy + dx²−y² − (dxz + dyz)/2 − dz² is −0.02, with z along the axis of Vzz. These counts move charge from anions to cations, so they compare only between sites with like neighbours, and to about 0.03 electron. A positive imbalance makes Vzz more positive, but uneven p orbitals, which aren't counted, often outweigh it.", "The gradient at Au is less sure than the known error says. Those of linear gold(I) were 11 to 38% too small, and those of square-planar gold(III) up to 1.9 mm/s off, most of all where the measured one is near zero.", "At Y, Ga1 and Ga2, a coarser mesh of k-points may change the gradient by up to a quarter, or by 0.04 × 10²¹ V/m² where it is small.", "Where the asymmetry is near 1, Vzz's sign and axis say little."]}, "run_times": {"this_property": ["r²SCAN single point with electric field gradients (8 atoms, 2,592 k-points): 68 s on 4 vCPUs (Intel Xeon).", "r²SCAN single point with electric field gradients on a coarser k-mesh as a check (8 atoms, 1,210 k-points): 29 s on 4 vCPUs (Intel Xeon).", "r²SCAN single point (8 atoms, 576 k-points): 27 s on 4 vCPUs (AMD EPYC).", "Together these used 8.3 vCPU-minutes."]}}